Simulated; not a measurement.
{"formula": "Bi2Ge3O9", "space_group": "P6_3/m", "property": "the elastic constants, and the bulk, shear and Young's moduli", "method": {"name": "small strains, starting from the crystal as relaxed in MS2", "program": "VASP 6.6.1", "run_in": "MS2", "as_run": ["VASP strained the relaxed crystal, in MS2."], "in_general": "The cell is strained slightly along each independent direction, its atoms are relaxed, and the elastic constants are read from the stresses, in the ground state's own method and magnetic order. The moduli are Hill's means for a dense polycrystal at 0 K. They say how a perfect crystal gives at first, and nothing of when it yields or breaks. Our DFT code, VASP or ABINIT gives the forces and stresses, and our own scripts fit the constants to them. Outside our DFT code they also relax the atoms, and they correct VASP's stress for its cutoff."}, "notes": ["VASP strained the relaxed crystal, in MS2."], "structure": {"cell": {"a": 6.975, "c": 9.96}, "sites": [["Bi", "4f", "1/3", "2/3", 0.0265], ["Ge", "6h", 0.2919, 0.0735, 0.25], ["O", "6h", 0.0661, 0.7969, 0.25], ["O", "12i", 0.0747, 0.6467, 0.6029]], "relaxed_in": "MS2", "starting_structure": "a measured one from the Crystallography Open Database"}, "values": {"bulk_modulus_in_GPa": 48, "shear_modulus_in_GPa": 33, "Young's_modulus_in_GPa": 80}, "notes_on_the_results": {"notes": ["Elastic constants in GPa (atoms relaxed under strains of about 1%, x along a and y in the plane of a and b): C₁₁ = 106, C₁₂ = 17.0, C₁₃ = 29.9, C₃₃ = 73.2, C₄₄ = 27.5.", "A polycrystal, by Hill's mean: bulk modulus 48.4 GPa, shear modulus 32.6 GPa, Young's modulus 79.9 GPa, Poisson's ratio 0.22."]}, "run_times": {"this_calculation": ["The learned potential PET-OMat, finite-difference Hessian to precondition DFT's relaxation, 5 runs (28 atoms): 8 to 14 s each on 4 vCPUs (Intel Xeon), summing to 55 s.", "VASP, MS2 relaxation in a fixed cell for the elastic constants, 3 runs (28 atoms, 75 k-points): from 9.0 min (2 steps) to 21 min (5 steps) on 16 vCPUs (AMD EPYC), summing to 48 min.", "VASP, MS2 relaxation in a fixed cell for the elastic constants, 2 runs (28 atoms, 75 k-points, 5 steps): 32 to 46 min each on 32 vCPUs.", "Together these used 55 vCPU-hours."]}}